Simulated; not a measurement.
{"formula": "AgSiF5", "space_group": "C2/c", "property": "refractive index and optical absorption", "method": {"name": "r²SCAN by independent particles, moved to HSE06's gap, without excitons, local fields, phonons or spin–orbit coupling", "program": "dft", "known_error": "In our tests on 54 crystals with direct gaps over 1.2 eV, it missed the refractive index measured below the gap by 3% on average, while Abbe numbers were about a quarter too high, and absorption near the edge was often only half the measured."}, "notes": ["The onsets rest on HSE06's gap, which is too narrow in such halides, and leave out excitons, which lower a real edge and so take back part of that error. In our tests on five, that gap lay from 1.5 eV under the measured edge of absorption to 0.3 above it.", "The remaining notes are on the crystal's structure and ground state.", "r²SCAN puts Cu's and Ag's filled d levels too high, so such a compound's gap is typically 1 to 2 eV too narrow, and can close."], "caution": "Some of these results are doubtful; see the notes after them.", "structure": {"cell": {"a": 8.318, "b": 9.614, "c": 6.024, "beta": 126.26}, "sites": [["Ag", "4e", 0, 0.1259, 0.25], ["Si", "4c", 0.25, 0.25, 0], ["F", "4e", 0, 0.6926, 0.25], ["F", "8f", 0.1702, 0.095, 0.0164], ["F", "8f", 0.236, 0.3051, 0.2495]], "relaxed_in": "r²SCAN", "starting_structure": "a calculated one from the Alexandria database"}, "values": {"refractive_index_at_long_wavelengths": 1.43, "electronic_permittivity": 2.04, "refractive_index_at_589_nm": 1.43, "birefringence_at_long_wavelengths": 0.008, "birefringence_at_589_nm": 0.008, "abbe_number": 97, "onset_of_direct_absorption_at_1_per_μm_eV": 6.16, "onset_above_band_gap_eV": 0.87, "onset_of_direct_absorption_at_10_per_μm_eV": 9.03, "direct_absorption_at_589_nm_per_μm": 0, "efficiency_of_an_ideal_solar_cell_0.5_μm_thick_by_direct_absorption_percent": 0.0}, "ground_state": {"method": "r²SCAN", "program": "dft", "energy_above_hull_meV_per_atom": 20, "magnetic_order": "none"}, "notes_on_the_results": {"notes": ["Every transition is moved up by 1.59 eV, which makes the least direct gap 5.36 eV, as in HSE06. The band gap in HSE06 is 5.29 eV, and without phonons nothing is absorbed between the two.", "The transition across r²SCAN's least direct gap, at Γ, is forbidden or nearly so: its Kane energy 2|p|²/m is under 0.01 eV. No transition at that point up to 3.0 eV higher has a mean Kane energy of 1 eV.", "Direct absorption that is under 1 per μm, but can still matter in a thick piece, begins at the least direct gap of 5.36 eV.", "Some polarisation reaches 1 per μm at 6.02 eV, and at 6.33 eV all of them do, a spread of 0.31 eV. The first polarisation lies at 25° from a and the last along b, 90° apart.", "Up to 12 eV, the mean ε₂, smoothed, has peaks of 0.94 at 9.8 eV and 1.1 at 11.3 eV.", "Spin–orbit coupling, which is left out, narrows the least direct gap by 0.15 eV, and may move the onsets by as much."]}, "run_times": {"this_property": ["HSE06 single point with band energies (14 atoms, 3×3×3 k-mesh, bands at 6 k-points): 17 s on 16 vCPUs (AMD EPYC).", "r²SCAN single point with independent-particle optics, 2 runs (14 atoms, 90 k-points): 17 s (1 k-point for the optics, 25 empty bands) and 4.0 min (43 empty bands) on 4 vCPUs (AMD EPYC).", "Together these used 22 vCPU-minutes."]}}